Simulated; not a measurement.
{"subject": "A step of wet etching: the Zn–O bond of Zn(OH)(H₂O)₂–OZn(OH)(H₂O)₂, attacked in water by H₂SO₄, with 3 further water molecules", "context": "The cluster is a free molecule that stands for one site of an oxide of In, Ga, Zn or Sn, such as IGZO or ITO, with no lattice to hold it. A metal starts with at most four neighbours here, fewer than it has in many solids, and so may react far more easily than its film. Its levels include its uptake of water, which is taken to be fast, so they aren't like for like with a nonmetal's. It can take up only the case's own few waters, which it shares with any second metal, so it may still have too few. The etchant is met in hot sulfuric acid. Clusters and etchants are crossed systematically, so this needn't be a workable etch, and one step's rate isn't a film's etch rate.", "cluster_smiles": "[OH][Zn](<-[OH2])(<-[OH2])[O:2][Zn:1]([OH])(<-[OH2])<-[OH2]", "etchant_smiles": "[OH:3]S(O)(=O)=O", "numbered_atoms": "1 is the centre, 2 leaves it, and 3 or an atom like it attacks. Protons on N, O, S and halogens are free to move, so the names are of the starting forms.", "total_charge": 0, "method": {"search": "A learned potential (OrbMol-v2), with a correction for the solvent that we fitted to DFT, searched at random for the complexes, intermediates and saddles, with protons passing directly or by way of the other molecules. It kept only paths on which the named etchant breaks the named bond, though a water may bind the centre too, and which leave the cluster's other bonds whole. So an attack by another of the molecules, on another bond or on a capping group may be faster. It also left out structures with a further bridge to a metal, which can be much lower. Most of that search ran on a quicker network that we taught to copy the potential, which then refined the lowest. A second search tried more of the waters on each metal, and other ways of sharing them and their protons, at the minima and saddles of the likelier paths, and a third did so again at those that then seemed to decide the barrier. DFT converged those that seemed clearly lower, and ωB97M-V chose among them. B3LYP-D4 binds each of a metal's ligands about 10 kJ/mol more weakly than ωB97M-V. That, and its liking for H₃O⁺, were then allowed for in choosing those forms, the paths and the side wells. All structures are closed shells, so no path by way of radicals, or of the solid's own electrons and holes, was searched.", "structures_and_vibrations": "B3LYP-D4 in PySCF, in a C-PCM continuum of water with SMD's radii (but at least 2 Å for metals), then converged the lowest candidates, followed each saddle downhill to both its ends by relaxations in short steps, and gave the vibrations, by differences of its forces. Its basis is def2-SVP on H to F, and def2-TZVP on heavier atoms without the main groups' f functions, with diffuse functions on N, chalcogens and halogens. Every structure, vibration and energy here is from DFT or beyond. ", "energies": "Final energies are single points by PySCF, in the def2-TZVPD basis with density fitting, in SMD's continuum of water at 25 °C, with SMD18's radii for Br and I and at least 2 Å for each metal. Elements past Kr have def2's scalar-relativistic core potentials, and there is no other relativity, no spin–orbit coupling and no counterpoise correction. The second continuum is C-PCM, with 1.2 times the van der Waals radii (1.32 Å for H, and at least 2.4 Å for metals) and no surface tensions. The values in a vacuum are on the same structures. There most ions with two or more negative charges don't bind their last electrons, which only the basis holds in. CCSD(T) is a composite estimate of its basis limit in a vacuum, with ωB97M-V's solvation energy added: Hartree–Fock in quadruple zeta, MP2's correlation extrapolated from triple and quadruple zeta (both by PySCF), and Psi4's DLPNO-CCSD(T) less its local MP2 in triple zeta, with its normal cut-offs, but for a tight one on pairs and looser ones on triples. The bases are jun-cc-pV(n+d)Z for H, B to F and Al to Cl, cc-pwCVnZ for the d block, and aug-cc-pwCVnZ less its highest diffuse shell for the heavier p block, with core potentials from Cu on. The d block's outer cores and the heavier p block's d shells are correlated, and other cores are frozen. On 14 small reactions of ours, the local approximation was 0.014 eV (0.6% of their mean size) from canonical CCSD(T) on average, and at most 0.04 eV (3%), and bound every complex a little too weakly.", "charges_and_bond_orders": "Charges, Wiberg's bond orders (both in intrinsic atomic orbitals) and frontier levels are ωB97M-V's in SMD. Atoms are numbered by their lines in that point's own structure, and angles are in degrees.", "free_energies": "A free energy adds to each method's energy the zero-point and thermal terms of a rigid rotor and harmonic oscillator, with Grimme's free-rotor entropy for soft modes, at 1 mol/L. Each state is the lowest arrangement that was found for it, with no symmetry number or entropy of conformers, so values are for one bond. Changes of conformer and of hydrogen bonds, the moves of protons away from an intermediate's centre or within the reactants' and products' complexes, and a metal's uptake of water are all taken to be fast.", "barriers_and_rates": "The barrier is the largest rise in free energy along the path, from the separate reactants, their complex, or any intermediate that is reached before that rise's top. B3LYP-D4, with estimated thermal terms, judges which minima off the path are so reached. But where such a minimum seemed deep enough to raise the barrier, and its way in lay within about 30 kJ/mol of that top, ωB97M-V at 25 °C settles it for all methods. Every method's barrier is along the path that is lowest by ωB97M-V, which needn't be its own lowest. Rates are Eyring's, with no tunnelling or recrossing. The continuum is that of pure water at 25 °C at every temperature, which is a rough stand-in for a hot or concentrated bath, and its own entropy is counted in the energy. Bringing molecules together costs a gas's entropy here, so a barrier from the separate reactants probably grows too fast with temperature, by roughly 15 kJ/mol in 100 K, and these rates give no reliable activation energy."}, "known_errors": "These calculations missed their check against measurements, in every method. On 31 measured rates of molecules in water, ωB97M-V's barriers are 13 kJ/mol (17%) off on average, which is over a hundredfold in rate. It orders 49 of 53 clearly different pairs of molecules' rates rightly, but its differences are about as far off as the measured ones are large. Against 19 etch rates of Si, Ge and their compounds, each taken as one site's barrier, it's 27 kJ/mol (30%) off, and orders only 16 of 21 clear pairs rightly, so it doesn't predict selectivities. Its 22 activation energies are 30 kJ/mol (51%) too low on average. No molecule tested an oxidation, fluoride's attack on Si, or any bond of Si or Ge but Si–O, and nothing tested HfO₂, ZrO₂, a low-k film or any III–V compound but AlN. For metals, ωB97M-V's barriers are 15 kJ/mol (29%) too low on average for eight exchanges on dissolved Al and Ga. Against nine etch rates of metals' oxides they are 44 (54%) too low, and order only 8 of 14 clear pairs rightly. In our own tests, three new searches in place of the one, with an earlier and less thorough way of following them up, moved 102 barriers by 4 kJ/mol (6%) on average, 13 of them by over 10, and by at most 26. Converging and vibrating the structures again in a triple-zeta basis on every atom moved 21 smaller cases' barriers by 1.2 kJ/mol (1.4%) on average, and by at most 4. The forces leave out the grid's response. Adding it, on a finer grid, moved 34 structures' free energies by 0.3 kJ/mol on average (0.4% of a typical barrier), and by at most 3.", "separate_reactants": {"about": "The zero of every level is the cluster alone at 1 mol/L, and the etchant together with its waters at 1 mol/L, each in the continuum. That leaves out the coming together of HSO₄⁻ and H₃O⁺ from a dilute bath, whose free energy is +21 kJ/mol by ωB97M-V at 1 mol/L, from three waters round each. The cluster's form has OH(Zn) and OH(Zn)(Zn) in place of the named form's O(Zn)(Zn) and OH₂(Zn), since none was found that is clearly lower by ωB97M-V. Its metal has taken up no more water there, so the other levels include any that it then binds.", "cluster": {"centre": "Zn6", "centre's_charge": 1.54, "centre's_neighbours": [{"atoms": "Zn6–O5", "group": "OH(Zn), which leaves", "length_ang": 2.0, "bond_order": 0.16, "charge": -1.17, "hydrogen_bonds_accepted": 0}, {"atoms": "Zn6–O7", "group": "OH", "length_ang": 1.952, "bond_order": 0.21, "charge": -1.08, "hydrogen_bonds_accepted": 1, "angle_from_the_leaving_atom": 105}, {"atoms": "Zn6–O8", "group": "OH₂", "length_ang": 2.078, "bond_order": 0.12, "charge": -0.81, "hydrogen_bonds_accepted": 0, "angle_from_the_leaving_atom": 111}, {"atoms": "Zn6–O9", "group": "OH", "length_ang": 1.949, "bond_order": 0.21, "charge": -1.08, "hydrogen_bonds_accepted": 1, "angle_from_the_leaving_atom": 101}], "highest_filled_eV": -10.229, "lowest_empty_eV": 0.43, "imaginary_modes_counted_as_real_per_cm": ["68i"]}, "etchant_with_its_waters": {"molecules": "HSO₄⁻ + H₃O⁺ + 2 H₂O", "highest_filled_eV": -10.471, "imaginary_modes_counted_as_real_per_cm": ["7i"]}}, "mechanism": "binding first: the metal takes a new group, beside its waters or in place of one, and the bond breaks afterwards", "lowest_path_found": [{"point": "the reactants' complex", "molecules": "Zn₂H₁₄O₈²⁺ + SO₄²⁻ + 2 H₂O", "free_energy_at_25_C_kJ_per_mol": {"ωB97M-V": -119.9, "PBE0-D3(BJ)": -115.5, "r²SCAN-D4": -115.2, "LC-ωPBE-D3(BJ)": -113.0, "ωB97M-V in C-PCM": -136.3}, "energy_without_thermal_terms_by_ωB97M-V_kJ_per_mol": -203.8, "centre": "Zn6", "centre's_charge": 1.56, "centre's_neighbours": [{"atoms": "Zn6–O5", "group": "OH(Zn), which leaves", "length_ang": 1.985, "bond_order": 0.19, "charge": -1.17, "hydrogen_bonds_accepted": 0}, {"atoms": "Zn6–O7", "group": "OH₂", "length_ang": 2.051, "bond_order": 0.14, "charge": -0.86, "hydrogen_bonds_accepted": 0, "angle_from_the_leaving_atom": 106}, {"atoms": "Zn6–O8", "group": "OH₂", "length_ang": 2.101, "bond_order": 0.12, "charge": -0.85, "hydrogen_bonds_accepted": 0, "angle_from_the_leaving_atom": 94}, {"atoms": "Zn6–O9", "group": "OH₂", "length_ang": 2.151, "bond_order": 0.11, "charge": -0.83, "hydrogen_bonds_accepted": 0, "angle_from_the_leaving_atom": 92}, {"atoms": "Zn6–O15", "group": "OH₂", "length_ang": 2.095, "bond_order": 0.12, "charge": -0.8, "hydrogen_bonds_accepted": 0, "angle_from_the_leaving_atom": 139}]}, {"point": "saddle 1", "what": "Between the two ends of its descents, Zn6–O10 forms.", "unstable_mode_per_cm": "64i", "that_mode_mostly_changes": ["Zn6–O10"], "free_energy_at_25_C_kJ_per_mol": {"ωB97M-V": -115.4, "PBE0-D3(BJ)": -95.0, "r²SCAN-D4": -105.2, "LC-ωPBE-D3(BJ)": -99.2, "ωB97M-V in C-PCM": -132.6}, "energy_without_thermal_terms_by_ωB97M-V_kJ_per_mol": -193.4, "centre": "Zn6", "centre's_charge": 1.55, "centre's_neighbours": [{"atoms": "Zn6–O5", "group": "OH(Zn), which leaves", "length_ang": 1.952, "bond_order": 0.2, "charge": -1.16, "hydrogen_bonds_accepted": 0}, {"atoms": "Zn6–O7", "group": "OH₂", "length_ang": 2.073, "bond_order": 0.13, "charge": -0.84, "hydrogen_bonds_accepted": 0, "angle_from_the_leaving_atom": 126}, {"atoms": "Zn6–O8", "group": "OH", "length_ang": 1.976, "bond_order": 0.19, "charge": -1.03, "hydrogen_bonds_accepted": 2, "angle_from_the_leaving_atom": 102}, {"atoms": "Zn6–O9", "group": "OH₂", "length_ang": 2.062, "bond_order": 0.13, "charge": -0.8, "hydrogen_bonds_accepted": 0, "angle_from_the_leaving_atom": 113}, {"atoms": "Zn6–O10", "group": "O(S)", "length_ang": 2.639, "bond_order": 0.04, "charge": -1.09, "hydrogen_bonds_accepted": 0, "angle_from_the_leaving_atom": 80}]}, {"point": "intermediate 1", "what": "an intermediate with the bond whole, and a new group other than water on the metal", "molecules": "Zn₂H₁₄SO₁₂ + 2 H₂O", "free_energy_at_25_C_kJ_per_mol": {"ωB97M-V": -128.2, "PBE0-D3(BJ)": -115.2, "r²SCAN-D4": -119.2, "LC-ωPBE-D3(BJ)": -117.4, "ωB97M-V in C-PCM": -149.0}, "energy_without_thermal_terms_by_ωB97M-V_kJ_per_mol": -198.6, "centre": "Zn6", "centre's_charge": 1.55, "centre's_neighbours": [{"atoms": "Zn6–O5", "group": "OH(Zn), which leaves", "length_ang": 1.947, "bond_order": 0.2, "charge": -1.16, "hydrogen_bonds_accepted": 0}, {"atoms": "Zn6–O8", "group": "OH", "length_ang": 1.942, "bond_order": 0.2, "charge": -1.04, "hydrogen_bonds_accepted": 2, "angle_from_the_leaving_atom": 105}, {"atoms": "Zn6–O10", "group": "O(S)", "length_ang": 2.018, "bond_order": 0.15, "charge": -1.08, "hydrogen_bonds_accepted": 1, "angle_from_the_leaving_atom": 115}, {"atoms": "Zn6–O15", "group": "OH₂", "length_ang": 2.057, "bond_order": 0.14, "charge": -0.83, "hydrogen_bonds_accepted": 0, "angle_from_the_leaving_atom": 113}]}, {"point": "saddle 2", "what": "Between the two ends of its descents, Zn6–O5 breaks.", "unstable_mode_per_cm": "88i", "that_mode_mostly_changes": ["O5–Zn6"], "free_energy_at_25_C_kJ_per_mol": {"ωB97M-V": -95.4, "PBE0-D3(BJ)": -89.4, "r²SCAN-D4": -92.9, "LC-ωPBE-D3(BJ)": -88.0, "ωB97M-V in C-PCM": -115.7}, "energy_without_thermal_terms_by_ωB97M-V_kJ_per_mol": -173.7, "centre": "Zn6", "centre's_charge": 1.56, "centre's_neighbours": [{"atoms": "Zn6–O5", "group": "OH(Zn), which leaves", "length_ang": 2.69, "bond_order": 0.04, "charge": -1.04, "hydrogen_bonds_accepted": 2}, {"atoms": "Zn6–O3", "group": "OH₂", "length_ang": 2.127, "bond_order": 0.12, "charge": -0.83, "hydrogen_bonds_accepted": 0, "angle_from_the_leaving_atom": 64}, {"atoms": "Zn6–O7", "group": "OH₂", "length_ang": 2.119, "bond_order": 0.12, "charge": -0.83, "hydrogen_bonds_accepted": 0, "angle_from_the_leaving_atom": 83}, {"atoms": "Zn6–O8", "group": "OH₂", "length_ang": 2.075, "bond_order": 0.14, "charge": -0.86, "hydrogen_bonds_accepted": 0, "angle_from_the_leaving_atom": 93}, {"atoms": "Zn6–O9", "group": "OH₂", "length_ang": 2.068, "bond_order": 0.13, "charge": -0.84, "hydrogen_bonds_accepted": 0, "angle_from_the_leaving_atom": 169}, {"atoms": "Zn6–O10", "group": "O(S)", "length_ang": 2.043, "bond_order": 0.14, "charge": -1.1, "hydrogen_bonds_accepted": 0, "angle_from_the_leaving_atom": 82}]}, {"point": "the products' complex", "molecules": "ZnH₁₀SO₉ + ZnH₆O₄ + H₂O", "free_energy_at_25_C_kJ_per_mol": {"ωB97M-V": -107.1, "PBE0-D3(BJ)": -95.0, "r²SCAN-D4": -100.9, "LC-ωPBE-D3(BJ)": -95.7, "ωB97M-V in C-PCM": -124.3}, "energy_without_thermal_terms_by_ωB97M-V_kJ_per_mol": -175.8, "centre": "Zn6", "centre's_charge": 1.56, "centre's_neighbours": [{"atoms": "Zn6–O5", "group": "OH(Zn), which leaves", "length_ang": 3.796, "bond_order": 0, "charge": -1.08, "hydrogen_bonds_accepted": 1}, {"atoms": "Zn6–O1", "group": "OH₂", "length_ang": 2.167, "bond_order": 0.1, "charge": -0.8, "hydrogen_bonds_accepted": 0}, {"atoms": "Zn6–O7", "group": "OH₂", "length_ang": 2.094, "bond_order": 0.13, "charge": -0.86, "hydrogen_bonds_accepted": 0}, {"atoms": "Zn6–O8", "group": "OH₂", "length_ang": 2.084, "bond_order": 0.13, "charge": -0.87, "hydrogen_bonds_accepted": 0}, {"atoms": "Zn6–O9", "group": "OH₂", "length_ang": 2.174, "bond_order": 0.1, "charge": -0.82, "hydrogen_bonds_accepted": 0}, {"atoms": "Zn6–O10", "group": "O(S)", "length_ang": 2.102, "bond_order": 0.12, "charge": -1.1, "hydrogen_bonds_accepted": 0}, {"atoms": "Zn6–O17", "group": "OH₂", "length_ang": 2.185, "bond_order": 0.1, "charge": -0.82, "hydrogen_bonds_accepted": 0}]}], "barrier": {"at_25_C_kJ_per_mol": {"ωB97M-V": 32.8, "PBE0-D3(BJ)": 26.0, "r²SCAN-D4": 26.2, "LC-ωPBE-D3(BJ)": 29.4, "ωB97M-V in C-PCM": 33.3}, "range_over_the_methods_kJ_per_mol": 7.3, "that_range_as_percent_of_ωB97M-V's_barrier": 22, "by_ωB97M-V_it_runs": "from intermediate 1 to saddle 2", "its_parts_by_ωB97M-V_kJ_per_mol": {"energy_in_a_vacuum": -22.5, "the_continuum": 47.3, "zero_point_energy": 1.2, "thermal_enthalpy": -6.3, "minus_T_times_entropy": 13.1}, "the_same_rise_by_the_structures'_B3LYP-D4_kJ_per_mol": 33.1}, "rates": [{"celsius": 25, "barrier_by_ωB97M-V_kJ_per_mol": 32.8, "log10_of_the_rate_per_second_with_1_mol_per_L_of_etchant_with_its_parts_together": {"ωB97M-V": 7.0, "PBE0-D3(BJ)": 8.2, "r²SCAN-D4": 8.2, "LC-ωPBE-D3(BJ)": 7.6, "ωB97M-V in C-PCM": 7.0}}, {"celsius": 80, "barrier_by_ωB97M-V_kJ_per_mol": 35.0, "log10_of_the_rate_per_second_with_1_mol_per_L_of_etchant_with_its_parts_together": {"ωB97M-V": 7.7, "PBE0-D3(BJ)": 8.7, "r²SCAN-D4": 8.7, "LC-ωPBE-D3(BJ)": 8.2, "ωB97M-V in C-PCM": 7.6}}, {"celsius": 160, "barrier_by_ωB97M-V_kJ_per_mol": 38.5, "log10_of_the_rate_per_second_with_1_mol_per_L_of_etchant_with_its_parts_together": {"ωB97M-V": 8.3, "PBE0-D3(BJ)": 9.2, "r²SCAN-D4": 9.1, "LC-ωPBE-D3(BJ)": 8.7, "ωB97M-V in C-PCM": 8.3}}], "net_reaction": {"about": "That bond's reaction with the neutral reagent, between separate molecules in the continuum with no explicit water, each at 1 mol/L but for water, which is pure. The form of [OH][Zn](<-[OH2])(<-[OH2])[O][Zn]([OH])(<-[OH2])<-[OH2] that is used has OH(Zn) and OH(Zn)(Zn) in place of the named form's O(Zn)(Zn) and OH₂(Zn), since none was found that is clearly lower by ωB97M-V. The form of O=S(=O)(O)[O][Zn]([OH])(<-[OH2])<-[OH2] that is used has O(S) and OH₂(Zn) in place of the named form's OH(S) and OH(Zn), since none was found that is clearly lower by ωB97M-V. Against eight measured equilibria, ωB97M-V's net reactions are 28 kJ/mol (109%) too favourable for the four in which HF replaces a borate's OH, and 6 (47%) off on average for the rest.", "smiles": "O=S(=O)(O)O + [OH][Zn](<-[OH2])(<-[OH2])[O][Zn]([OH])(<-[OH2])<-[OH2] >> O=S(=O)(O)[O][Zn]([OH])(<-[OH2])<-[OH2] + [OH][Zn]([OH])(<-[OH2])<-[OH2]", "free_energy_at_25_C_kJ_per_mol": {"ωB97M-V": -82.1, "PBE0-D3(BJ)": -75.5, "r²SCAN-D4": -66.7, "LC-ωPBE-D3(BJ)": -80.7, "CCSD(T)": -85.8, "ωB97M-V in C-PCM": -47.1}, "energy_without_thermal_terms_by_ωB97M-V_kJ_per_mol": -77.8}, "other_saddles_or_held_points": {"about": "These are the structures' own B3LYP-D4 energies, with no thermal terms, above the reactants' complex. None is on the paths above.", "list": [{"between": ["the products' complex", "an intermediate with the bond whole, and a new group other than water on the metal"], "is_a_saddle": true, "energy_kJ_per_mol": 29.5, "changing_bonds_ang": ["O–Zn 3.20"]}, {"between": ["the reactants' complex", "an intermediate with the bond whole, and a new group other than water on the metal"], "is_a_saddle": true, "energy_kJ_per_mol": 45.2, "changing_bonds_ang": ["Zn–O 2.44"]}, {"between": ["intermediate 1", "an intermediate with the bond whole, and a new group other than water on the metal"], "is_a_saddle": true, "energy_kJ_per_mol": 97.4, "changing_bonds_ang": ["O–H 3.78"]}]}, "starts_in_the_search": 10158, "series": ["Zn(OH)(H₂O)₂ bound to a metal through O, in which what changes is the group that leaves", "Zn(OH)(H₂O)₂–OZn(OH)(H₂O)₂ with each etchant"], "structures_ang": {"the separate cluster": ["O -0.605 -3.624 -0.699", "Zn -0.295 -1.828 -0.171", "O -1.988 -0.972 0.653", "O 0.930 -1.546 1.468", "O 0.403 -0.329 -1.268", "Zn 0.330 1.320 -0.140", "O -1.556 1.515 0.321", "O 0.944 2.981 -1.228", "O 1.636 0.887 1.240", "H 0.027 -3.891 -1.382", "H -2.810 -1.234 0.212", "H -1.909 0.059 0.555", "H 1.707 -2.126 1.479", "H 1.834 2.918 -1.614", "H -1.686 2.044 1.121", "H -0.098 -0.233 -2.091", "H 0.359 3.230 -1.963", "H 1.492 1.397 2.049", "H 1.285 -0.569 1.457"], "the reactants' complex": ["O -1.354 -1.242 1.400", "Zn 0.454 -0.339 1.759", "O -0.059 0.601 3.481", "O 1.697 -1.813 1.575", "O 0.855 1.006 0.391", "Zn 1.491 0.331 -1.365", "O 0.118 -1.064 -1.980", "O 2.910 -0.970 -0.523", "O 0.481 1.918 -2.408", "O -2.295 0.089 -1.775", "S -2.691 1.195 -0.864", "O -3.882 1.888 -1.372", "O -2.980 0.618 0.495", "O -1.550 2.154 -0.723", "O 2.994 0.724 -2.769", "O 0.089 -3.069 -0.149", "O -2.209 1.928 2.758", "H -2.008 -0.606 0.988", "H -0.886 1.145 3.285", "H 0.608 1.226 3.809", "H -0.363 2.079 -1.904", "H 2.149 -2.110 2.377", "H 0.116 -1.856 -1.383", "H 2.540 -1.378 0.334", "H 3.147 -1.713 -1.100", "H 0.217 1.690 -3.313", "H 0.042 1.518 0.211", "H -1.196 -1.971 0.764", "H 3.905 0.560 -2.475", "H 2.992 1.615 -3.155", "H -0.788 -0.658 -1.896", "H 0.153 -4.024 -0.297", "H 0.780 -2.827 0.527", "H -2.522 1.496 1.923", "H -2.954 1.863 3.375"], "saddle 1": ["O -1.115 -1.128 0.807", "Zn 0.598 -0.100 1.592", "O -0.780 1.218 2.582", "O 2.060 -1.407 0.785", "O 0.859 1.159 0.027", "Zn 0.541 0.441 -1.760", "O -1.212 -0.454 -2.408", "O 1.665 -1.184 -1.755", "O 1.009 1.790 -3.248", "O -1.282 2.349 -1.712", "S -2.329 2.214 -0.663", "O -2.667 0.752 -0.526", "O -1.783 2.703 0.638", "O -3.537 2.972 -1.026", "O 2.173 0.804 2.829", "O -0.356 -2.806 -1.290", "O 0.376 -1.438 3.300", "H -1.694 -0.464 0.360", "H -1.475 0.735 3.053", "H -1.246 1.759 1.883", "H 0.259 2.411 -3.268", "H 2.005 -1.371 -0.232", "H -1.149 -1.407 -2.173", "H 1.913 -2.334 1.028", "H 2.379 -1.227 -2.405", "H 1.083 1.429 -4.147", "H 0.303 1.944 0.151", "H -0.891 -1.797 0.121", "H 1.897 1.662 3.190", "H 2.978 0.994 2.321", "H -1.909 -0.075 -1.808", "H -0.311 -3.755 -1.475", "H 0.526 -2.404 -1.539", "H -0.100 -2.253 3.073", "H 1.213 -1.732 3.695"], "intermediate 1": ["O 2.130 2.266 2.235", "Zn 0.636 0.817 1.499", "O -3.390 -1.567 -3.122", "O 1.799 0.769 -0.287", "O -0.745 -0.524 0.853", "Zn -0.573 -1.253 -0.944", "O -0.328 1.085 3.451", "O 1.308 -1.697 -1.135", "O 1.840 -0.649 2.455", "O -1.220 -0.054 -2.432", "S -1.115 1.470 -2.471", "O -1.671 1.916 -3.750", "O -1.892 2.007 -1.326", "O 0.312 1.839 -2.331", "O -1.868 -2.809 -1.309", "O -0.520 2.511 0.891", "O 2.156 -2.873 1.030", "H 2.594 2.714 1.510", "H -3.349 -1.912 -4.027", "H -2.688 -0.876 -3.071", "H 2.732 -0.319 2.643", "H 1.569 -1.998 -2.017", "H -0.594 2.002 3.627", "H 1.799 -0.169 -0.637", "H 1.319 1.268 -0.993", "H 1.966 -1.505 1.949", "H -1.642 -0.221 1.048", "H 1.758 2.980 2.777", "H -2.548 -2.510 -1.977", "H -2.361 -3.117 -0.531", "H 0.239 0.836 4.198", "H -1.030 2.347 0.049", "H 0.025 3.294 0.722", "H 1.834 -2.510 0.145", "H 1.516 -3.556 1.279"], "saddle 2": ["O 3.572 1.225 1.655", "Zn 2.041 0.759 0.296", "O -0.554 -2.077 1.719", "O 2.708 -0.575 -0.925", "O 0.635 0.217 1.533", "Zn -0.892 -1.185 -0.181", "O -2.460 -0.115 0.759", "O 0.740 -2.172 -0.999", "O -2.284 -2.357 -1.163", "O -0.445 0.383 -1.413", "S -1.210 1.614 -1.828", "O -2.069 2.047 -0.698", "O -0.219 2.666 -2.156", "O -2.032 1.298 -3.013", "O -3.785 -0.762 -2.651", "O 1.852 2.608 -0.538", "O 2.218 0.149 3.706", "H 3.275 0.863 2.534", "H 0.041 -2.843 1.687", "H 0.020 -1.286 1.936", "H -1.876 -2.999 -1.765", "H 0.995 -2.972 -0.514", "H -2.425 0.789 0.342", "H 2.871 -0.202 -1.803", "H 1.578 -1.558 -1.008", "H -2.890 -1.792 -1.731", "H -0.024 0.918 1.648", "H 4.425 0.806 1.458", "H -4.543 -0.422 -2.151", "H -3.199 0.023 -2.798", "H -2.315 0.017 1.709", "H 1.760 3.325 0.110", "H 1.066 2.686 -1.158", "H 1.503 0.158 3.010", "H 1.922 0.767 4.392"], "the products' complex": ["O -2.427 -3.429 -0.083", "Zn 2.003 0.369 0.504", "O 1.947 2.211 -0.457", "O 2.297 -1.119 -0.680", "O 0.912 0.257 2.087", "Zn -1.482 -1.490 -0.286", "O -0.635 -1.710 1.616", "O 0.156 -2.363 -1.234", "O -2.523 -1.324 -2.187", "O -0.655 0.408 -0.645", "S -1.443 1.626 -1.050", "O -2.456 1.909 -0.005", "O -0.500 2.763 -1.175", "O -2.104 1.351 -2.348", "O 3.702 3.450 1.382", "O 3.920 0.748 1.349", "O -3.216 -0.581 0.684", "H -2.654 -3.659 0.833", "H 1.016 2.457 -0.749", "H 2.487 2.218 -1.265", "H -2.483 -0.358 -2.405", "H 1.041 -1.868 -1.026", "H -1.312 -1.737 2.308", "H 2.752 -0.840 -1.487", "H 0.292 -3.283 -0.964", "H -3.467 -1.539 -2.124", "H 0.359 1.047 2.167", "H -3.258 -3.516 -0.578", "H 3.304 3.813 2.188", "H 2.951 3.299 0.770", "H -0.027 -0.903 1.845", "H 3.999 1.731 1.462", "H 4.657 0.488 0.773", "H -3.101 0.392 0.526", "H -4.052 -0.815 0.252"]}, "run_times": ["search by a learned potential (OrbMol-v2) plus a model of solvation (35 atoms): 1,237 s on 32 vCPUs (AMD EPYC).", "convergence of saddles, with the descents to their ends, by B3LYP-D4 in C-PCM water, in PySCF, 11 runs (35 atoms): 659 to 2,175 s each on 16 vCPUs (AMD EPYC).", "relaxation of the lowest candidates by B3LYP-D4 in C-PCM water, in PySCF, 13 runs (35 atoms): 476 to 1,616 s each on 16 vCPUs (AMD EPYC, Intel Xeon).", "search by a learned potential (OrbMol-v2) plus a model of solvation, 12 runs (11 to 35 atoms): 76 to 2,234 s each on 16 vCPUs (AMD EPYC, Intel Xeon).", "vibrations by B3LYP-D4 in C-PCM water, in PySCF, 14 runs (35 atoms): 943 to 1,818 s each on 32 vCPUs (AMD EPYC, Intel Xeon).", "def2-TZVPD single points in PySCF, in four functionals in SMD water, and in ωB97M-V also in C-PCM and a vacuum, 17 runs (35 atoms): 733 to 2,142 s each on 16 vCPUs (AMD EPYC, Intel Xeon).", "relaxation of the lowest candidates by B3LYP-D4 in C-PCM water, in PySCF, 2 runs (15 to 19 atoms): 254 to 257 s each on 8 vCPUs (AMD EPYC).", "vibrations by B3LYP-D4 in C-PCM water, in PySCF, 4 runs (15 to 19 atoms): 167 to 961 s each on 16 vCPUs (AMD EPYC, Intel Xeon).", "relaxation of the lowest candidates by B3LYP-D4 in C-PCM water, in PySCF, 4 runs (7 to 16 atoms): 51 to 240 s each on 4 vCPUs (AMD EPYC).", "def2-TZVPD single points in PySCF, in four functionals in SMD water, and in ωB97M-V also in C-PCM and a vacuum, 6 runs (7 to 19 atoms): 83 to 429 s each on 4 vCPUs (AMD EPYC).", "search by a learned potential (OrbMol-v2) plus a model of solvation (7 atoms): 141 s on 4 vCPUs (AMD EPYC).", "vibrations by B3LYP-D4 in C-PCM water, in PySCF, 2 runs (7 to 11 atoms): 86 to 200 s each on 4 vCPUs (AMD EPYC)."]}